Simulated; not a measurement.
{"fragment": "Ni(CH2CHCH2)Cp", "formula": "NiC8H10", "covered_by": "Cl*, 9 in the cell, or 7.8 a nm²", "abbreviations": {"Cp": "cyclopentadienyl, C5H5"}, "face": "NiSi₂(111)", "about": "Part of a network of reactions for the thermal atomic layer deposition of NiSi2 on itself. The slab was cut from the crystal at rev-vdW-DF2's lattice (a = 5.437 Å), and is 10.9 Å thick, with its lowest 50% of atoms held and Si outermost. In rev-vdW-DF2 it had the lowest surface energy of 18 endings of 9 low-index faces that aren't polar, each in its smallest cell, at chemical potentials midway between those of the film's equilibria with its two neighbouring solids. In rev-vdW-DF2's tests of this slab with Cl, CO and an adatom, a finer k-mesh than the energies' moved an energy of adsorption by up to 0.02 eV (2.5%), a wider cell (where the site was the same) by 0.009 eV (1.1%), and more held layers by 0.01 eV (1.2%), where the percentages are of those energies' mean size.", "method": "Plane-wave PAW DFT in our DFT code. rev-vdW-DF2 made the structures and vibrations, from starts that learned potentials proposed, and r²SCAN+rVV10, optB88-vdW and RPBE are single points on those structures. optB88-vdW is close kin to rev-vdW-DF2, so their agreement shows little. RPBE has no dispersion, so it binds large fragments too weakly, to the slab and to each other. A star marks what is adsorbed. Energies are electronic, with no zero-point energy unless they say so. PET-MAD ran with D3 dispersion. The slab is Ni36Si72, with its lowest 54 atoms held, in a cell of 1.15 nm² by 32.5 Å, with a dipole correction. Its k-mesh is 2×2 shifted for structures and 3×3 shifted for energies, which are extrapolated from a Gaussian smearing of 0.2 eV. Each energy had a search for lower electronic states. rev-vdW-DF2's also tested for a magnet, and the other methods have spin only where it found one. In a bond or a structure the slab's atoms are marked (s) and the layer's (l), and z is from the slab's highest atom under the layer alone. Atoms count as bonded within 1.22 times the sum of their covalent radii plus 0.1 Å, and hollows of different stacking aren't told apart. Wavenumbers are with the slab held still, so by the reduced mass the stretch of a bond to one of its atoms is too low, by up to about half where that atom is much the lighter. The layer is held still too, so the stretch of a heavy atom's bond to one of its light atoms can be several times too low. The layer's copies are spectators, and whatever the equation names is added to them. Every structure has that same count, which stay whole on the slab but are arranged anew, and its energy is taken against the layer alone, as its own search arranged it, which needn't be the lowest way. What is added can squeeze the spectators into the rest of a small cell, which can cost more than on a wide face at this coverage. Only a metal atom that is added, bare or in a complex, may bond to spectators, and not if one of its ligands is their like. Any other bond to one counts as another species, and so as another step. Whether such a layer would form, or last at a process's temperature, isn't tested here.", "the_layer_alone_in_rev-vdW-DF2": {"copies_by_their_bonds": {"Cl to 1 Si": 9}}, "known_errors": ["Against 9 binding energies of H, O and small molecules on Ru, Rh and Ir, derived from measurements, the mean absolute error was 0.33 eV (29% of the mean size) in rev-vdW-DF2, 0.49 (43%) in r²SCAN+rVV10, 0.33 (29%) in optB88-vdW and 0.29 (25%) in RPBE. In rev-vdW-DF2, all of them were too strong. RPBE's error is mostly that of NH₃ and two alkanes, which it binds too weakly or not at all. In rev-vdW-DF2, 7 differences between them of over 0.2 eV (0.61 on average) were 25% off, and 100% had the right sign. So rev-vdW-DF2 missed our pass mark (0.2 eV and 25%, with differences under 50% off and 85% right in sign). Trends between faces are barely tested. No measured case had a halogen, a precursor or a large ligand, or was on Mo or a compound.", "In all 26 whole reactions that were checked against tabulated enthalpies (of metal halides, carbonyls and RuO₄), all four methods put the way from the gaseous precursor to the film too far uphill, by a mean 1.6 to 1.9 eV a molecule (47% to 57% of the mean size). Their spread doesn't show this error, and how it's shared among the steps is unknown.", "That check is of clean faces. Among spectators only two values were checked, water's binding among O on Ru and CO's barrier to burning among O on Rh (with 0.44 of a layer, against the measured 0.5), and the mean absolute error was 0.18 eV (20% of the mean size) in rev-vdW-DF2, 0.33 (37%) in r²SCAN+rVV10, 0.18 (21%) in optB88-vdW and 0.27 (30%) in RPBE. These are too few for a pass.", "A lower arrangement may exist. A fragment that is no step's reactant has seldom had such a start.", "Of 161 random states and tops on covered faces, a search twice as long from another seed found one lower by over 0.1 eV for 29 (18%), by 1.12 eV at most, and only a higher one for 25. It found one for 1 of the 2 that had none.", "In 14 random cases with no spin in the narrower cells, VASP's r²SCAN+rVV10 gave the saddles' heights over their two ends within 0.008 eV of this program's on average (1.0% of their mean size), and 0.04 eV at worst."], "search": "The learned potential PET-MAD relaxed 56 starts, and then 72 changes to the lowest. The starts brought the free molecule down onto the layer or into a hole in it, or took its poses from the clean face, so a lower form may lie behind a barrier. Another learned potential relaxed the lowest again. DFT relaxed 5 of the proposed structures.", "reaction": "Ni(CH2CHCH2)Cp(g) → Ni(CH2CHCH2)(Cp)*", "its_energy_eV": {"covered": {"rev-vdW-DF2": -0.66, "r²SCAN+rVV10": -0.73, "optB88-vdW": -0.84, "RPBE": -0.02, "range": "0.82 eV, 146% of their mean size (0.18 eV without RPBE)", "signs": "too near zero to tell"}, "clean": {"rev-vdW-DF2": -1.72, "r²SCAN+rVV10": -1.94, "optB88-vdW": -1.84, "RPBE": -0.45}}, "rise_from_the_clean_face_eV": {"rev-vdW-DF2": 1.05, "r²SCAN+rVV10": 1.21, "optB88-vdW": 1.0, "RPBE": 0.43, "range": "0.78 eV, 85% of their mean size (0.21 eV without RPBE)", "signs": "agree"}, "in_rev-vdW-DF2": {"bonded": "it lies clear of the slab", "bonded_on_the_clean_face": "Ni to 1 Si; C to 1 Si", "bonds_to_the_slab_Å": "none, and the nearest contact is 4.51 Å", "own_bonds_Å": {"Ni1–C2": 2.01, "Ni1–C5": 1.96, "C2–C5": 1.42, "Ni1–C7": 2.01, "C5–C7": 1.42, "Ni1–C10": 2.08, "Ni1–C12": 2.1, "C10–C12": 1.44, "Ni1–C14": 2.16, "C12–C14": 1.43, "Ni1–C16": 2.1, "C14–C16": 1.43, "Ni1–C18": 2.08, "C10–C18": 1.42, "C16–C18": 1.44}, "bader_charge_e": 0.36, "bader_charges_e": {"Ni1": 0.6, "C2": -0.13, "C5": -0.07, "C7": -0.13, "C10": -0.1, "C12": -0.11, "C14": -0.09, "C16": -0.11, "C18": -0.1}, "work_function_eV": {"the_layer_alone": 5.79, "with_it": 4.41}, "moment_of_the_cell_μB": 0.35, "wavenumbers_cm-1": "29 37 46 50 58 68 74 121 143 270 303 333 378 395 453 533 575 576 702 741 762 800 815 825 827 882 891 896 907 915 948 989 1003 1008 1040 1048 1110 1185 1216 1246 1328 1331 1376 1399 1418 1454 1475 3028 3030 3055 3119 3121 3134 3136 3147 3150 3158", "to_the_nearest_spectators_Å": ["H8–Cl(l) 2.84", "H3–Cl(l) 2.85", "H19–Cl(l) 2.88"], "structure_Å": "Ni1 0.00 0.00 5.52; C2 1.82 -0.75 5.10; H3 1.86 -0.69 4.01; H4 2.69 -0.38 5.64; C5 0.96 -1.69 5.73; H6 1.14 -2.01 6.76; C7 -0.28 -1.94 5.10; H8 -0.35 -1.94 4.00; H9 -1.06 -2.50 5.62; C10 -1.55 1.30 5.03; H11 -2.21 1.17 4.17; C12 -1.76 0.78 6.35; H13 -2.61 0.18 6.66; C14 -0.68 1.20 7.18; H15 -0.55 0.95 8.23; C16 0.24 1.90 6.36; H17 1.19 2.32 6.68; C18 -0.31 2.00 5.03; H19 0.14 2.50 4.18; Cl(l) -2.08 -3.13 2.08; Cl(l) 3.74 0.23 2.08; Cl(l) 1.82 3.54 2.09"}, "notes": ["Ni(CH2CHCH2)(Cp)* is bound differently on the clean face (Ni to 1 Si; C to 1 Si), so the two faces' values are of unlike states."], "run_times": ["a search for a fragment's layers with the learned potential PET-MAD (126 atoms): 3,204 s on 16 vCPUs (AMD EPYC).", "anneals by molecular dynamics, and relaxations with a learned potential, and not DFT (117 atoms): 28 s on one shared H100.", "relaxations with a learned potential, and not DFT, 2 runs (117 to 136 atoms): 1 s each on one shared H100.", "rev-vdW-DF2 relaxation of a slab in our DFT code, 6 runs (117 to 136 atoms): 87 to 923 s each on 16 vCPUs (AMD EPYC, Intel Xeon).", "rev-vdW-DF2 single point on a slab in our DFT code, with a search for lower electronic states, 6 runs (117 to 136 atoms): 42 to 847 s each on 16 vCPUs (AMD EPYC, Intel Xeon).", "a search for a fragment's poses with the learned potential PET-MAD (127 atoms): 819 s on 16 vCPUs (AMD EPYC).", "a search for a fragment's poses among spectators with the learned potential PET-MAD (136 atoms): 1,601 s on 16 vCPUs (AMD EPYC).", "r²SCAN+rVV10 single point on a slab in our DFT code, with a search for lower electronic states, 3 runs (117 to 136 atoms): 202 to 349 s each on 16 vCPUs (AMD EPYC, Intel Xeon).", "optB88-vdW single point on a slab in our DFT code, with a search for lower electronic states, 3 runs (117 to 136 atoms): 56 to 142 s each on 16 vCPUs (AMD EPYC, Intel Xeon).", "RPBE single point on a slab in our DFT code, with a search for lower electronic states, 3 runs (117 to 136 atoms): 54 to 91 s each on 16 vCPUs (AMD EPYC, Intel Xeon).", "rev-vdW-DF2 single point on a slab in our DFT code, with a search for lower electronic states (136 atoms): 269 s on 32 vCPUs (AMD EPYC).", "rev-vdW-DF2 force constants of an adsorbate by finite differences in our DFT code, 4 runs (136 atoms): 1,141 to 3,646 s each on 16 vCPUs (AMD EPYC, Intel Xeon).", "r²SCAN+rVV10 single point on a slab in our DFT code, with a search for lower electronic states (136 atoms): 285 s on 32 vCPUs (AMD EPYC).", "optB88-vdW single point on a slab in our DFT code, with a search for lower electronic states (136 atoms): 394 s on 32 vCPUs (Intel Xeon).", "RPBE single point on a slab in our DFT code, with a search for lower electronic states (136 atoms): 199 s on 32 vCPUs (AMD EPYC).", "rev-vdW-DF2 relaxation with a molecule's height held in our DFT code, with the learned potential PET-MAD choosing the steps, 2 runs (136 atoms): 370 to 739 s each on 16 vCPUs (AMD EPYC, Intel Xeon)."]}